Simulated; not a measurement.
{"formula": "CaAu6Zn6", "space_group": "Immm", "property": "orbital make-up of the electronic states", "method": {"name": "r²SCAN, with Löwdin's projections of the states", "program": "our DFT code", "known_error": "In our tests on 61 crystals, our DFT code and VASP agreed within 0.05 eV on a centre and 1 point on a share nine times in ten, but another choice of orbitals often changes a share by 10 to 60% of itself, and typically moves a centre by 0.1 eV, or by 0.3 for an early metal's d and 0.7 for a metal's p."}, "notes": ["Our DFT code projects the states on free atoms' orbitals, made orthogonal by Löwdin's method, and our own script averages over energy, so counts and shares are approximate.", "A shell's centre is the mean energy of the middle 80% of its filled states, over all its element's atoms, and its marks are the means around their 10% and 90% points. Its count includes its share of the bonds, so a formally empty shell has one too.", "In our tests against measurement (in arXiv:1505.05245 and arXiv:2007.11150), r²SCAN put the d states of Zn and Cd 1.6 to 3.2 eV too high.", "Energies are from the Fermi level, and states are counted down to −12 eV, or −17 for Zn 3d. A shell may have gaps between its marks, so its centre is a mean and needn't be a level. Weight in a distant band can pull a mark far out, and the centre too.", "Densities of states are of both spins, and are converged to about 5%, except beside narrow peaks and in dips. Those at the Fermi level are averaged over about 0.1 eV, so beside a steep edge they take in its tail.", "The empty d shell of Ca is projected on for the shares, and not for the counts.", "The d shell of Ca is wide enough to take in part of the neighbours' states, so its weight at the Fermi level can be too high.", "These states are calculated without spin–orbit coupling, which would split Au 5d."], "caution": "Some of these results are doubtful; see the notes after them.", "structure": {"cell": {"a": 5.191, "b": 8.985, "c": 9.297}, "sites": [["Ca", "2a", 0, 0, 0], ["Au", "4g", 0, 0.3366, 0], ["Au", "4i", 0, 0, 0.3429], ["Au", "4j", 0.5, 0, 0.1801], ["Zn", "4h", 0, 0.2622, 0.5], ["Zn", "8k", 0.25, 0.25, 0.25]], "relaxed_in": "r²SCAN", "starting_structure": "a calculated one from the Alexandria database"}, "values": {"filled_shells": {"Au 5d": {"electrons_per_atom": 9.8, "centre_eV": -4.81, "lower_mark_eV": -6.5, "upper_mark_eV": -3.5}, "Zn 3d": {"electrons_per_atom": 10.0, "centre_eV": -7.84, "lower_mark_eV": -8.4, "upper_mark_eV": -7.0}}, "states_at_the_fermi_level_per_eV_per_atom": 0.27, "mean_states_per_eV_per_atom_in_ranges_from_the_fermi_level": {"−1.5 to 0 eV": 0.26, "−0.3 to 0 eV": 0.26, "0 to 0.3 eV": 0.29, "0 to 1.5 eV": 0.28}, "shares_at_the_fermi_level_percent": {"Ca 3d": 10, "Au 5d": 9, "Zn 3d": 1, "the rest": 80}, "states_at_the_fermi_level_per_eV_per_atom_of_its_element": {"Ca 3d": 0.34, "Au 5d": 0.052, "Zn 3d": 0.007}}, "ground_state": {"method": "r²SCAN", "program": "our DFT code", "energy_above_hull_meV_per_atom": 0, "magnetic_order": "none"}, "notes_on_the_results": {"notes": ["Within 1.5 eV of the Fermi level the density of states, per eV and atom and averaged over about 0.1 eV, is highest (0.32) at +0.90 eV. Within 1.5 eV of the Fermi level it is lowest (0.24) at +0.60 eV.", "The rest of the states lies in shells that aren't named, such as most elements' outer s, or in no orbital, as between the atoms. At the Fermi level it is so large that the named shells are a poor description. Most metals' empty p shells aren't projected on, so their neighbours' counts and shares take in part of that weight.", "The remaining notes are on the crystal's structure and ground state.", "Learned potentials relaxed some other structures of this formula and put them higher, and DFT didn't calculate them, so one may still be lower."]}, "run_times": {"this_property": ["Our DFT code, r²SCAN single point with density of states, 2 runs (13 atoms, 8×8×8 k-mesh, 15×15×15 k-mesh for the density of states): 62 s each on 16 vCPUs (AMD EPYC).", "Of these, the runs added for the analysis of the shells (methods run: r²SCAN) used 17 vCPU-minutes.", "Of these, the runs added for the analysis of the Fermi level (methods run: r²SCAN) used 17 vCPU-minutes.", "A calculation may also rest on runs that weren't added for it."]}}